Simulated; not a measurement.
{"formula": "InP", "space_group": "F-43m", "property": "point defect", "of": {"defect": "Ca on In's site"}, "method": {"name": "r²SCAN+rVV10 supercell at one k-point, searched from several starting structures in PBEsol, corrected for its size, and set against HSE06's band edges, with the energies of the states that are stable or nearly so from a larger supercell of 128 atoms", "program": "VASP 6.6.1, with our DFT code for the band edges and the permittivity, and pydefect 0.10.1 for the correction", "known_error": "Twenty-four acceptors' levels were 0.26 eV from measured ones on average, and mostly too deep; formation energies were 0.5 eV off for Schottky and Frenkel pairs, nearly all in halides, and a like calculation of neutral oxygen vacancies was 0.8 eV off; those tests had no larger supercell, with which 21 acceptors' error fell from 0.22 to 0.16 eV."}, "notes": ["Charges from +3 to −1 were calculated, in a supercell of 54 atoms whose images lie 12.5 Å apart. There, at one mean-value k-point, away from Γ, VASP relaxed 18 defect structures with PBEsol, and then, with r²SCAN+rVV10, the best at each charge that the defect held. A relaxation stops, often at its first step in the second functional, once it is predicted to gain under 4 meV more in the first or 8 meV in the second, and that gain is counted. One that runs out of steps may have up to 50 meV left. The size correction (after Kumagai and Oba) uses a static permittivity of 12.5."], "caution": "Some of these results are doubtful; see the notes after them.", "structure": {"cell": {"a": 5.886}, "sites": [["In", "4a", 0, 0, 0], ["P", "4c", 0.25, 0.25, 0.25]], "relaxed_in": "r²SCAN+rVV10", "starting_structure": "a measured one from the Crystallography Open Database"}, "values": {"host_band_gap_eV": 1.42, "stable_charges": [0, -1], "transition_levels": [{"charges": "0/-1", "above_valence_band_eV": 0.09, "below_conduction_band_eV": 1.33, "kind": "probably a shallow acceptor"}], "formation_energy_with_fermi_level_at_valence_band_top_eV": {"+1": 3.09, "0": 2.36, "-1": 2.45}, "formation_energy_with_fermi_level_in_mid_gap_eV": 1.74, "growth_for_these_energies": {"favours_the_defect": "most", "chemical_potentials_from_elements_at_0_K_eV": {"Ca": -2.45, "In": -0.47}, "in_equilibrium_with": ["solid Ca₅P₈ from the Materials Project", "solid CaIn₂P₂ from the Materials Project"]}, "unpaired_electrons": {"0": 1, "-1": 0}}, "ground_state": {"method": "r²SCAN+rVV10", "program": "our DFT code", "energy_above_hull_meV_per_atom": 0, "magnetic_order": "none"}, "notes_on_the_results": {"notes": ["Aligned by the mean electrostatic potential, HSE06's valence-band top lies 0.23 eV below r²SCAN+rVV10's, and its conduction-band bottom 0.12 eV above r²SCAN+rVV10's, whose gap is 1.06 eV with the supercell's settings. Unless it is said below, a deep level stays put while those edges move, so its depth changes by that edge's shift.", "With r²SCAN+rVV10, VASP also relaxed the states that are stable or nearly so in a larger supercell, of 128 atoms whose images lie 16.6 Å apart, and corrected them likewise. That changed their energies by −0.02 eV at 0, +0.07 eV at 0 with the hole trapped and −0.06 eV at −1. The results include those changes, while the structures and any other state's energy are the first cell's. Counting from the valence-band top, the first cell alone gave (0/−1) at 0.33 eV. A still larger cell might move (0/−1) by up to as much again, either way.", "At a charge of 0 the hole has a wide orbital made of the band's own states, so that hole's energy is counted from the valence-band top, and moves with it from r²SCAN to HSE06.", "At a charge of −1, it has 4 P at 2.68 to 2.72 Å, where In had 4 P at 2.55 Å. At a charge of 0, with one unpaired electron and 49% of the atoms' spin on three P, it has 4 P at 2.71 to 2.76 Å, where In had 4 P at 2.55 Å, and lies 0.5 Å off the site.", "At a charge of +1 it or the atoms near it can rearrange, but the best such structure that was found misses being stable by 0.73 eV where it comes nearest: it has 4 P at 2.66 to 2.90 Å and 1 In at 3.13 Å, where In had 4 P at 2.55 Å, and lies 1.4 Å off the site, and one P atom has moved 1.4 Å towards the defect's site, and two P have formed a bond of 2.28 Å.", "These further numbers aren't settled. At a charge of 0 the search for a trapped hole found one that is bound by 0.32 eV, but only 21% of it lies on its leading atom. The distortion that traps the hole costs 0.20 eV, so that its light would peak at 0.89 eV.", "With the Fermi level at the valence-band top, the formation energy is 3.66 eV at a charge of +3 and 3.25 eV at +2. By these runs those charges are never stable, and in a larger cell the defect may not keep them.", "The level (0/−1) is probably shallow, since nearly all of its depth is the correction for the cell's size. Only the nearest neighbours are listed, so longer bonds may be left out.", "The functionals r²SCAN+rVV10, HSE06 and DD-RSH-CAM agree that this defect can turn negative (an acceptor level), and that it is stable at a charge of 0 and −1. A level counts here however deep it is, and needn't dope the crystal. No level has a value in two of them. These results aren't independent: each hybrid starts from r²SCAN+rVV10's structures and spins and tries no other charge, and r²SCAN+rVV10 takes HSE06's band edges.", "Across a series of dopants on In's site in this crystal, r²SCAN+rVV10, HSE06 and DD-RSH-CAM mostly agree on the trend of the levels that all three give as values. Among 12 dopants, 31 pairs of those levels have the same charges and lie at least 5% of the gap apart in some functional, and all three put 28 of these pairs in the same order. That leaves out any level that one of them doesn't settle, on which they may agree less. On whether a dopant can turn positive, negative, both or neither anywhere in the gap, they agree for 19 of the 21 whose stable charges all three give.", "The remaining notes are on the crystal's structure and ground state.", "At its size, the gap in r²SCAN+rVV10 is typically 20 to 40% too narrow, by our tests, and can be under half the real one."]}, "run_times": {"this_property": ["Our DFT code, r²SCAN single point, 2 runs (2 atoms): 2 s (6×6×6 k-mesh) and 3 s (9×9×9 k-mesh) on 4 vCPUs (Intel Xeon).", "Our DFT code, r²SCAN single point with band energies, 3 runs (2 atoms): from 4 s (7×7×7 k-mesh, bands at 4 k-points) to 7 s (6×6×6 k-mesh, bands at 45 k-points) on 4 vCPUs, summing to 17 s.", "Our DFT code, HSE06 single point with band energies (2 atoms, 7×7×7 k-mesh, bands at 2 k-points): 11 s on 16 vCPUs (AMD EPYC).", "Our DFT code, r²SCAN DFPT Γ-point phonons, permittivity and Born charges with their ground state (2 atoms, 432 k-points, 2,000-point k-mesh for the density and further k-points of its own for the field's response): 14 s on 4 vCPUs (AMD EPYC).", "pydefect, finite-size charge corrections, 28 runs: 1 to 3 s each on 4 vCPUs, summing to 57 s.", "Its runs, timed or not, include those on the perfect crystal, and any on an element, but not those behind its hull of competing phases."]}}